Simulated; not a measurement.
{"title": "Selective deposition: Hf(NEtMe)₄ [tetrakis(ethylmethylamido)hafnium] on a layer of the inhibitor SiMe₃(NMe₂) [(dimethylamino)trimethylsilane] on amorphous HfO₂ with 6.7 OH per nm²", "layer": {"each_molecule_binds_by": "SiMe₃(NMe₂) + H* → SiC₃H₉* + C₂H₇N", "note": "The layer is taken as given here, whether or not it would form and last at a process's temperature."}, "notation": "A star marks what is bound to the surface, and an inhibitor's group is written as its formula in square brackets.", "series": [{"series": "Selective deposition: Hf(NEtMe)₄ [tetrakis(ethylmethylamido)hafnium] on a layer of SiMe₃(NMe₂) [(dimethylamino)trimethylsilane] on each surface", "what_changes": "the surface"}, {"series": "Selective deposition: each precursor on a layer of SiMe₃(NMe₂) [(dimethylamino)trimethylsilane] on amorphous HfO₂ with 6.7 OH per nm²", "what_changes": "the precursor"}, {"series": "Selective deposition: Hf(NEtMe)₄ [tetrakis(ethylmethylamido)hafnium] on a layer of each inhibitor on amorphous HfO₂ with 6.7 OH per nm²", "what_changes": "the inhibitor"}], "method": {"slab": "The slab was cut from a glass that the learned potential PET-MAD-S 1.6 quenched from the melt, and that r²SCAN+rVV10 relaxed to zero stress. Its lower part is held, and carries three split water molecules. That potential placed the water, and annealed the slab, and r²SCAN+rVV10 then chose among several forms. Learned potentials proposed the layer's packing. For this record DFT relaxed all but the 49 held atoms of the slab's 141 (Hf₂₈Si₃C₉H₃₈O₆₃), in a periodic cell of 11.05 by 10.82 Å at 92° (1.19 nm²) that is 35 Å high. Those atoms and that height are the full layer's.", "dft": "Plane-wave PAW DFT, with a cutoff of 540 eV (around which the plane waves fade out), the Γ point alone, Gaussian smearing of 0.01 eV and a dipole correction. Each gas is one molecule in a box, at the same cutoff. Structures were converged on r²SCAN+rVV10's own forces, to 0.05 eV/Å, or at worst 0.1, unless a doubt says otherwise, by our optimiser, in which a learned potential only chooses the next point. Each energy is then a single point with a search for lower electronic states, magnetic ones included. The values in HSE06-D3(BJ), optB88-vdW, rev-vdW-DF2 and ωB97M-V are such single points on r²SCAN+rVV10's structures, and not those methods' own minima or saddles.", "search": "The structures were proposed by the potential PET-MAD (PET-MAD-S 1.6, learned from r²SCAN without spin), with D3(BJ) added. For binding, the whole precursor was dropped on the layer from up to 30 starts, and the lowest were briefly annealed with the layer. A reaction's own start counts as bound too, unless the potential's way in to it has a hump that would hinder it. A lower start behind such a hump is noted, or listed as a reaction if it binds by over 1.8 eV. Each search's energies count from the lowest, in DFT, of a few forms of the layer alone, among them any lower one that it had itself made. These reactions were searched, unless a note says otherwise: the sort that is fastest on the clean face and up to two others, at the roomiest places that the layer leaves, and the likeliest of a few sorts of attack on the inhibitor. For each, the precursor was lowered into the layer from up to 30 starts, held with its bonds half made, and annealed. The lowest structures were climbed to saddles, or scanned along those bonds. Where the top was low, the precursor was also drawn back out by stages, to look for a higher point on its way in. DFT then converged the best path's top and its products, but didn't follow the path between them. A saddle has a negative curvature in DFT along the reacting bonds, and may have soft unstable motions besides. Where none was reached, the top is a structure that springs held, without the springs' energy, which can lie above or below the true saddle. Where the way in has a top too, the values are for the one whose free energy at 500 K is estimated to be higher, and each rate takes whichever is higher by its own method and temperature. A second learned potential also annealed some of the best structures, and its structure is used where DFT found that clearly lower. A lower pose or path, or another reaction altogether, may exist.", "warnings": "The optimiser's points go through the program's interface for dynamics, which can warn of a trajectory's energy whenever the search jumps to an unrelated structure. A real change of electronic state at a given structure shows against its single point, and is then listed as a doubt.", "states": "All of these are r²SCAN+rVV10's, unless a key names another method. An atom's number is its place in the cell, and a bonded neighbour is any atom within about 1.3 times the sum of the covalent radii, which at a saddle can be a mere contact. Energies count from the surface before the step, with any arriving gas far away. A slab's gap and edges are those of the whole thin slab at its k-points, surface states and underside included, so they aren't the material's own. The dipole is the whole cell's, and is positive where its positive end is on top. The room above a site is the mean distance to the inhibitors' nearest heavy atom from points 1.5, 3 and 4.5 Å above it, each counted up to 6 Å. Positions are those of the precursor and the atoms that hold it, with the vacuum along +z.", "rates": "Rates are by transition-state theory, from each named method's energies on r²SCAN+rVV10's structures, with a value for each temperature. The spread is the range of the methods' logarithms. rev-vdW-DF2 and optB88-vdW are close kin, so their agreement shows little. Gases are ideal, with their translation, rigid rotation, symmetry number and spin. Calculated vibrations are r²SCAN+rVV10's harmonic ones, of the whole molecule and of the surface's light atoms that it engages. A small imaginary one counts as real, and any under 50 cm⁻¹ is raised to that. Estimated vibrations come from a rule of ours, which turns a gas's rigid motions into soft vibrations and is fitted to calculated ones, so their prefactors are only typical ones. On 919 calculated states, most of them outside that fit, it misses the free energy's thermal part by 12% on average (about 13-fold in a rate at 280 °C), and by far more with bulky ligands, so it's shifted to match a like calculated state where there is one. For a bulky precursor that is bonded or reacting on an insulator's layer, that shift instead comes from fits of ours to how tightly its structure is held, made on about 4,000 calculated states. With each face left out in turn, they miss those states' thermal part by 5% on average (about threefold in a rate at 250 °C). They're less sure in the most crowded states, and at a top that is no saddle. Every site is taken to cover 0.2 nm², to match the calculated one, to ignore its neighbours and to trap each molecule that strikes it while it's empty. Desorption follows from that by detailed balance. “At once” marks a constant over kT/h, about 10¹³ s⁻¹, where this theory fails and no spread is given. A reaction's rate is how fast an unreacted site is converted for good, if that were its only reaction. A product can fall back until its by-product leaves, or until a further step uses it up, which is assumed to take a second. Only the time that a site spends unreacted is counted, so a rate can exceed that step's. The rate includes the wait for a molecule, so it can't exceed the collisions, and methods that all reach that limit may still differ on the barrier. Tunnelling, other conformers and a weakly bound molecule's free gliding are left out, so the spread isn't the whole error. These are single steps on an ideal face, and not rates of growth."}, "known_errors": ["This method's transition states missed our check against measurements: r²SCAN+rVV10 put 18 of 19, mostly of small molecules on silicon and metals, lower against the gas than experiments do, and was off by 0.38 eV on average (76% of their mean size, or 3.7 decades in a rate at 250 °C), and rev-vdW-DF2 by 0.30 eV (59%). A second check judged r²SCAN+rVV10's mean errors by pass marks that we fixed beforehand. Its measurements are mostly of small molecules, and its desorptions mostly of weakly bound ones, near 200 K. The 55 free-energy barriers to desorption from metals were 22% off, mostly too high, which passes, but is no better than guessing one value for all (rev-vdW-DF2 was 30% off, mostly too low, and misses). Without Au and Ag r²SCAN+rVV10's error is 32%, which would miss. The 31 on bare oxides and graphite were 18% off, which passes (rev-vdW-DF2 was 29% off, and misses). The 20 prefactors of desorption were 1.5 decades off, mostly too high, which only just passes, but is no better than guessing one value for all. The 16 free-energy barriers to a first reaction on metals were 26% off, mostly too low, which misses (rev-vdW-DF2 was 26% off, mostly too low, and misses). The 14 free-energy barriers to a layer's decomposition on metals were 51% off, mostly too high, which misses, and is no better than guessing one value for all (rev-vdW-DF2 was 50% off, and misses). The worst was four times too high, in a perfect layer that left its fragments no free site, and 3 more layers gave no value. The 10 chances that a precursor reacts at a collision were 4.2 decades off, too high in 8, which misses, and is no better than guessing one value for all (rev-vdW-DF2 was 4.0 decades off, too high in 8, and misses). About half of those references are our estimates from the dose that saturates a face, whereas the calculation is for its best site. The 12 chances that H₂ or CH₄ reacts at a collision with a metal were 1.6 decades off, too high in 12, which passes (rev-vdW-DF2 was 1.0 decades off, too high in 10, and passes). The 43 full layers' densities were 27% off, which misses. On metals the outcome was right for 42 of 43 molecules that react on heating, and 18 of 27 that leave whole, which misses. Another 5 of its slowest cases hadn't ended. No rate was checked for a precursor of Mo, Ru or Hf, on a native oxide, or for any precursor on a layer.", "The layer is one packing in a small periodic cell, on an ideal slab, and a missing molecule repeats in every cell. A real layer has a range of gaps, and boundaries and dirt, and can spread aside to make room. A co-reactant can also change it, as by hydrolysing a silane's remaining ligands. So these numbers don't say whether a real film grows. No barrier in a layer has been checked against a measurement.", "Forty cases on layers were searched again, from another seed and with twice the effort. In r²SCAN+rVV10, 76 bound states moved by 0.06 eV on average (5% of the binding), and three were lower by 0.2 to 0.9 eV. 126 reactions' tops moved by 0.15 eV (13% of their mean distance from the gas's level): 12 were lower by 0.2 to 1.3 eV, and 14 higher by 0.2 to 1.0. So the fastest rate at 250 °C moved over a hundredfold on 17 of 75 faces. Both searches share their potentials and their rules for sites, and can miss the same path.", "Outside the rates, energies are electronic ones, extrapolated to no smearing, with no zero-point, thermal or entropy terms and no spin–orbit coupling. They hold for this slab and coverage, and the slab's size wasn't varied for this case.", "These are calculated steps on ideal slabs, and no forecast of whether or where a film grows, even where the methods agree. A rule that we built on such steps called 22 of 50 published cases of selective deposition rightly (44%), where always saying “no selectivity” gets 25."], "doubts": ["This is one patch of 1.2 nm² of one glass, whose sites differ from each other and from other patches'."], "on_the_full_layer": {"the_layer_alone": {"room_above_the_roomiest_site_Å": 3.7, "gap_eV": {"r²SCAN+rVV10": 4.37, "HSE06-D3(BJ)": 5.39}, "band_edges_from_the_vacuum_eV": {"r²SCAN+rVV10": {"highest_filled": -5.53, "lowest_empty": -1.16}, "HSE06-D3(BJ)": {"highest_filled": -6.22, "lowest_empty": -0.83}}, "dipole_e_Å": 0.61}, "binding": {"value": {"quantity": "adsorption energy of the whole precursor, which is negative where it binds", "eV": {"r²SCAN+rVV10": -0.97, "HSE06-D3(BJ)": -1.08, "optB88-vdW": -1.31, "rev-vdW-DF2": -0.81, "ωB97M-V": -1.13}, "agreement": "The slab's 5 methods with dispersion agree on the sign, and span 0.50 eV, or 52% of r²SCAN+rVV10's value."}, "held_by": "no bond or hydrogen bond, going by distances", "shortest_distances_Å": {"its C to the face's H": 2.45}, "height_of_its_Hf_above_the_undisturbed_layer's_highest_heavy_atom_Å": 1.4, "bader_charge_of_the_bound_molecule_e": 0.01}, "reactions": [{"sort": "exchange of its NEtMe with the face's O–H", "equation": "O–H* + Hf(NEtMe)₄ → O–Hf(NEtMe)₃* + HNEtMe"}, {"sort": "a reaction in which the face's O–H bond parts", "equation": "Hf(NEtMe)₄ → HfC₁₂H₃₂N₄(H)*, with what it took from the face in brackets", "outcome": "DFT converged a saddle. On the way in between the inhibitors, the potential found no hump that lay above both its own top of the reaction and a level 1.1 eV under the gas.", "doubts": ["Some of these results are doubtful; see the notes after them."], "values": [{"quantity": "energy of the saddle, from the layer and the gas apart", "eV": {"r²SCAN+rVV10": -0.31, "HSE06-D3(BJ)": -0.35, "optB88-vdW": -0.64, "rev-vdW-DF2": -0.08, "ωB97M-V": -0.42}, "agreement": "The slab's 5 methods with dispersion agree on the sign, and span 0.56 eV, or 181% of r²SCAN+rVV10's value."}, {"quantity": "barrier, from the bound precursor to the saddle", "eV": {"r²SCAN+rVV10": 0.66, "HSE06-D3(BJ)": 0.73, "optB88-vdW": 0.67, "rev-vdW-DF2": 0.73, "ωB97M-V": 0.71}, "agreement": "The slab's 5 methods with dispersion span 0.07 eV, or 11% of r²SCAN+rVV10's value."}, {"quantity": "that top less the same reaction's on the clean face, each from its own reactants apart, in its own cell and at its own best site, which needn't be the same one", "eV": {"r²SCAN+rVV10": 1.85, "HSE06-D3(BJ)": 1.84, "optB88-vdW": 1.54, "rev-vdW-DF2": 1.68, "ωB97M-V": 1.83}, "agreement": "The slab's 5 methods with dispersion agree on the sign, and span 0.31 eV, or 17% of r²SCAN+rVV10's value."}, {"quantity": "reaction energy with all the products on the surface, from the layer and the gas apart", "eV": {"r²SCAN+rVV10": -0.58, "HSE06-D3(BJ)": -0.65, "optB88-vdW": -0.96, "rev-vdW-DF2": -0.38, "ωB97M-V": -0.77}, "agreement": "The slab's 5 methods with dispersion agree on the sign, and span 0.58 eV, or 100% of r²SCAN+rVV10's value."}], "states": [{"state": "the reaction's top", "energy_eV": -0.31, "lengths_Å": {"N181–H95": 1.34, "O94–H95": 1.2, "Hf142–O94": 4.48}, "height_of_its_Hf_above_the_undisturbed_layer's_highest_heavy_atom_Å": 0.1, "bonded_neighbours_Å": {"O94": "H95 1.20, Hf84 2.08, Hf55 2.09", "H95": "O94 1.20, N181 1.34", "Hf142": "N157 2.01, N145 2.02, N169 2.03, N181 2.18, C182 2.83", "N181": "H95 1.34, C182 1.48, C180 1.49, Hf142 2.18"}, "bader_charges_e": {"O94": -1.31, "H95": 0.57, "Hf142": 2.4, "N181": -1.22}, "gap_eV": {"r²SCAN+rVV10": 4.31, "HSE06-D3(BJ)": 4.89}, "dipole_e_Å": 1.03}, {"state": "the products on the surface", "energy_eV": -0.58, "lengths_Å": {"N181–H95": 1.04, "O94–H95": 1.93, "Hf142–O94": 4.84}, "height_of_its_Hf_above_the_undisturbed_layer's_highest_heavy_atom_Å": 0.3, "bonded_neighbours_Å": {"O94": "Hf84 2.01, Hf55 2.01", "H95": "N181 1.04", "Hf142": "N157 2.00, N145 2.01, N169 2.01, N181 2.24, C156 2.86", "N181": "H95 1.04, C182 1.48, C180 1.50, Hf142 2.24"}, "bader_charges_e": {"O94": -1.3, "H95": 0.46, "Hf142": 2.38, "N181": -1.19}, "gap_eV": {"r²SCAN+rVV10": 3.63, "HSE06-D3(BJ)": 4.16}, "dipole_e_Å": 1.5}], "notes_on_the_results": {"doubts": ["Its saddle wasn't followed down to the reactants and the products.", "Its product has a HfC₁₂H₃₃N₄ with no bond to the face or the layer. Whether that would stay wasn't calculated."]}}, {"sort": "an attack across the Si–O bond that anchors the inhibitor", "equation": "O–[C₃H₉Si]* + Hf(NEtMe)₄ → O–Hf(NEtMe)₃* + [C₃H₉Si]NEtMe"}], "not_searched": ["The clean face's reaction Hf(NEtMe)₄ → Hf(NEtMe)₃* + NEtMe* wasn't searched here."], "rates": {"celsius": [150, 250, 350], "gas_pressure_Pa": 10, "log10_collisions_with_a_site_per_second": [4.1, 4.1, 4.0], "the_whole_molecule": {"vibrations": "estimated", "entropy_of_adsorption_J_per_mol_K_at_250_C_and_1_bar": -241, "desorption": {"log10_prefactor_per_second_at_250_C": 20.4, "arrhenius_activation_energy_eV_at_250_C": {"r²SCAN+rVV10": 0.86, "optB88-vdW": 1.19, "HSE06-D3(BJ)": 0.97, "ωB97M-V": 1.02}, "log10_rate_constant_per_second": {"r²SCAN+rVV10": [10.2, 12.2, "at once"], "rev-vdW-DF2": [12.2, "at once", "at once"], "optB88-vdW": [6.2, 8.9, 10.8], "HSE06-D3(BJ)": [8.9, 11.1, 12.6], "ωB97M-V": [8.3, 10.6, 12.2], "spread": [6.0, null, null]}}, "log10_share_of_sites_taken_if_it_did_not_react": {"r²SCAN+rVV10": [-6.1, -8.1, -9.5], "rev-vdW-DF2": [-8.1, -9.7, -10.8], "optB88-vdW": [-2.1, -4.9, -6.8], "HSE06-D3(BJ)": [-4.8, -7.1, -8.6], "ωB97M-V": [-4.2, -6.6, -8.2], "spread": [6.0, 4.8, 4.0]}}, "reactions": [{"equation": "O–H* + Hf(NEtMe)₄ → O–Hf(NEtMe)₃* + HNEtMe"}, {"equation": "Hf(NEtMe)₄ → HfC₁₂H₃₂N₄(H)*, with what it took from the face in brackets", "note": "By r²SCAN+rVV10 at 150 °C its product mostly falls back, so its rate rests on the assumed further step, and would be higher if that is quicker.", "vibrations": "calculated and estimated", "over_its_transition_state_from_the_bound_molecule": {"log10_prefactor_per_second_at_250_C": 12.6, "arrhenius_activation_energy_eV_at_250_C": {"r²SCAN+rVV10": 0.61, "rev-vdW-DF2": 0.68, "optB88-vdW": 0.62, "HSE06-D3(BJ)": 0.68, "ωB97M-V": 0.66}, "log10_rate_constant_per_second": {"r²SCAN+rVV10": [5.2, 6.6, 7.6], "rev-vdW-DF2": [4.4, 6.0, 7.0], "optB88-vdW": [5.1, 6.5, 7.5], "HSE06-D3(BJ)": [4.4, 6.0, 7.0], "ωB97M-V": [4.7, 6.2, 7.2], "spread": [0.8, 0.6, 0.6]}}, "log10_reverse_rate_constant_per_second": {"r²SCAN+rVV10": [11.6, 12.0, 12.2], "rev-vdW-DF2": [11.3, 11.7, 12.0], "optB88-vdW": [11.0, 11.5, 11.8], "HSE06-D3(BJ)": [11.3, 11.8, 12.1], "ωB97M-V": [10.7, 11.2, 11.6], "spread": [0.9, 0.8, 0.6]}, "log10_rate_of_first_reaching_its_product_per_site_per_second": {"r²SCAN+rVV10": [-0.9, -1.5, -1.9], "rev-vdW-DF2": [-3.6, -3.7, -3.8], "optB88-vdW": [3.0, 1.7, 0.8], "HSE06-D3(BJ)": [-0.4, -1.1, -1.6], "ωB97M-V": [0.5, -0.4, -1.0], "spread": [6.6, 5.4, 4.6]}, "log10_rate_per_site_per_second_if_it_were_the_only_reaction": {"r²SCAN+rVV10": [-12.4, -13.5, -14.1], "rev-vdW-DF2": [-14.9, -15.4, -15.8], "optB88-vdW": [-8.0, -9.8, -11.1], "HSE06-D3(BJ)": [-11.7, -12.9, -13.6], "ωB97M-V": [-10.2, -11.6, -12.6], "spread": [6.9, 5.6, 4.7]}}, {"equation": "O–[C₃H₉Si]* + Hf(NEtMe)₄ → O–Hf(NEtMe)₃* + [C₃H₉Si]NEtMe, where the inhibitor's group is in square brackets", "vibrations": "estimated", "over_its_transition_state_from_the_bound_molecule": {"log10_prefactor_per_second_at_250_C": 11.3, "log10_rate_constant_per_second": {"r²SCAN+rVV10": [-27.2, -19.8, -14.8], "rev-vdW-DF2": [-27.8, -20.4, -15.3], "optB88-vdW": [-27.3, -19.9, -14.9], "HSE06-D3(BJ)": [-28.2, -20.7, -15.5], "ωB97M-V": [-26.2, -19.1, -14.2], "spread": [2.0, 1.6, 1.3]}}, "log10_rate_per_site_per_second_if_it_were_the_only_reaction": {"r²SCAN+rVV10": [-33.3, -28.0, -24.3], "rev-vdW-DF2": [-35.9, -30.1, -26.1], "optB88-vdW": [-29.4, -24.8, -21.7], "HSE06-D3(BJ)": [-33.0, -27.7, -24.1], "ωB97M-V": [-30.4, -25.6, -22.3], "spread": [6.5, 5.3, 4.4]}}]}}, "on_the_layer_with_one_molecule_missing": {"the_layer_alone": {"room_above_the_roomiest_site_Å": 4.4, "gap_eV": {"r²SCAN+rVV10": 4.34, "HSE06-D3(BJ)": 5.36}, "band_edges_from_the_vacuum_eV": {"r²SCAN+rVV10": {"highest_filled": -5.67, "lowest_empty": -1.33}, "HSE06-D3(BJ)": {"highest_filled": -6.36, "lowest_empty": -1.0}}, "dipole_e_Å": 0.51}, "binding": {"doubts": ["Some of these results are doubtful; see the notes after them."], "value": {"quantity": "adsorption energy of the whole precursor, which is negative where it binds", "eV": {"r²SCAN+rVV10": -1.21, "HSE06-D3(BJ)": -1.41, "optB88-vdW": -1.57, "rev-vdW-DF2": -1.02, "ωB97M-V": -1.4}, "agreement": "The slab's 5 methods with dispersion agree on the sign, and span 0.55 eV, or 45% of r²SCAN+rVV10's value."}, "held_by": "no bond or hydrogen bond, going by distances", "shortest_distances_Å": {"its H to the face's Hf": 3.14}, "height_of_its_Hf_above_the_undisturbed_layer's_highest_heavy_atom_Å": 0.4, "bader_charge_of_the_bound_molecule_e": 0.01, "notes_on_the_results": {"doubts": ["The bound precursor comes within 2.5 Å of its periodic image, so its energy includes that contact."]}}, "reactions": [{"sort": "exchange of its NEtMe with the face's O–H", "equation": "O–H* + Hf(NEtMe)₄ → O–Hf(NEtMe)₃* + HNEtMe"}, {"sort": "a reaction in which the face's O–H bond parts", "equation": "Hf(NEtMe)₄ → HfC₁₂H₃₂N₄(H)*, with what it took from the face in brackets", "outcome": "DFT converged a saddle, which in the learned potential leads from the whole precursor to the products. On the way in between the inhibitors, the potential found no hump that lay above both its own top of the reaction and a level 1.1 eV under the gas.", "doubts": ["Some of these results are doubtful; see the notes after them."], "values": [{"quantity": "energy of the saddle, from the layer and the gas apart", "eV": {"r²SCAN+rVV10": -0.47, "HSE06-D3(BJ)": -0.57, "optB88-vdW": -0.78, "rev-vdW-DF2": -0.28, "ωB97M-V": -0.48}, "agreement": "The slab's 5 methods with dispersion agree on the sign, and span 0.50 eV, or 106% of r²SCAN+rVV10's value."}, {"quantity": "barrier, from the bound precursor to the saddle", "eV": {"r²SCAN+rVV10": 0.74, "HSE06-D3(BJ)": 0.83, "optB88-vdW": 0.79, "rev-vdW-DF2": 0.74, "ωB97M-V": 0.92}, "agreement": "The slab's 5 methods with dispersion span 0.18 eV, or 24% of r²SCAN+rVV10's value."}, {"quantity": "that top less the same reaction's on the clean face, each from its own reactants apart, in its own cell and at its own best site, which needn't be the same one", "eV": {"r²SCAN+rVV10": 1.69, "HSE06-D3(BJ)": 1.62, "optB88-vdW": 1.4, "rev-vdW-DF2": 1.48, "ωB97M-V": 1.77}, "agreement": "The slab's 5 methods with dispersion agree on the sign, and span 0.37 eV, or 22% of r²SCAN+rVV10's value."}, {"quantity": "reaction energy with all the products on the surface, from the layer and the gas apart", "eV": {"r²SCAN+rVV10": -1.03, "HSE06-D3(BJ)": -1.16, "optB88-vdW": -1.42, "rev-vdW-DF2": -0.84, "ωB97M-V": -1.12}, "agreement": "The slab's 5 methods with dispersion agree on the sign, and span 0.58 eV, or 56% of r²SCAN+rVV10's value."}], "states": [{"state": "the reaction's top", "energy_eV": -0.47, "lengths_Å": {"N169–H98": 1.29, "O72–H98": 1.22, "Hf130–O72": 4.63}, "height_of_its_Hf_above_the_undisturbed_layer's_highest_heavy_atom_Å": -0.3, "bonded_neighbours_Å": {"O72": "H98 1.22, Hf74 2.06, Hf55 2.13", "H98": "O72 1.22, N169 1.29", "Hf130": "N133 2.01, N157 2.04, N145 2.04, N169 2.20, C170 2.77, C168 2.81", "N169": "H98 1.29, C170 1.48, C168 1.48, Hf130 2.20"}, "bader_charges_e": {"O72": -1.34, "H98": 0.57, "Hf130": 2.39, "N169": -1.19}, "gap_eV": {"r²SCAN+rVV10": 4.15, "HSE06-D3(BJ)": 4.72}, "dipole_e_Å": 1.03}, {"state": "the products on the surface", "energy_eV": -1.03, "lengths_Å": {"N169–H98": 1.04, "O72–H98": 3.3, "Hf130–O72": 5.63}, "height_of_its_Hf_above_the_undisturbed_layer's_highest_heavy_atom_Å": -0.3, "other_changes_among_the_surface's_own_bonds": "O51–Hf55 parted", "bonded_neighbours_Å": {"O72": "Hf74 1.98, Hf55 2.01", "H98": "N169 1.04", "Hf130": "N133 1.98, N145 2.02, N157 2.03, N169 2.23, C134 2.79", "N169": "H98 1.04, C170 1.49, C168 1.49, Hf130 2.23"}, "bader_charges_e": {"O72": -1.32, "H98": 0.47, "Hf130": 2.38, "N169": -1.2}, "gap_eV": {"r²SCAN+rVV10": 3.5, "HSE06-D3(BJ)": 4.46}, "dipole_e_Å": 1.36}], "notes_on_the_results": {"doubts": ["Its product has a HfC₁₂H₃₃N₄ with no bond to the face or the layer. Whether that would stay wasn't calculated."]}}, {"sort": "an attack across the Si–O bond that anchors the inhibitor", "equation": "O–[C₃H₉Si]* + Hf(NEtMe)₄ → O–Hf(NEtMe)₃* + [C₃H₉Si]NEtMe, where the product has changes beyond this equation (1 N–H bond formed with the surface's H)", "outcome": "DFT converged a saddle, which in the learned potential leads from the whole precursor to the products. On the way in between the inhibitors, the potential found no hump that lay above both its own top of the reaction and a level 1.1 eV under the gas.", "doubts": ["Some of these results are doubtful; see the notes after them."], "values": [{"quantity": "energy of the saddle, from the layer and the gas apart", "eV": {"r²SCAN+rVV10": 0.1, "HSE06-D3(BJ)": 0.1, "optB88-vdW": -0.21, "rev-vdW-DF2": 0.35, "ωB97M-V": -0.1}, "agreement": "The slab's 5 methods with dispersion disagree on the sign, and span 0.56 eV, or 560% of r²SCAN+rVV10's value."}, {"quantity": "barrier, from the bound precursor to the saddle", "eV": {"r²SCAN+rVV10": 1.31, "HSE06-D3(BJ)": 1.51, "optB88-vdW": 1.35, "rev-vdW-DF2": 1.37, "ωB97M-V": 1.29}, "agreement": "The slab's 5 methods with dispersion span 0.22 eV, or 17% of r²SCAN+rVV10's value."}, {"quantity": "reaction energy with all the products on the surface, from the layer and the gas apart", "eV": {"r²SCAN+rVV10": -1.41, "HSE06-D3(BJ)": -1.51, "optB88-vdW": -1.79, "rev-vdW-DF2": -1.17, "ωB97M-V": -1.66}, "agreement": "The slab's 5 methods with dispersion agree on the sign, and span 0.62 eV, or 44% of r²SCAN+rVV10's value."}, {"quantity": "reaction energy with its last product in the gas, from the layer and the gas apart", "eV": {"r²SCAN+rVV10": -0.71, "HSE06-D3(BJ)": -0.83, "optB88-vdW": -0.91, "rev-vdW-DF2": -0.67, "ωB97M-V": -0.74}, "agreement": "The slab's 5 methods with dispersion agree on the sign, and span 0.24 eV, or 34% of r²SCAN+rVV10's value."}], "states": [{"state": "the reaction's top", "energy_eV": 0.1, "lengths_Å": {"Si117–N133": 1.97, "Hf130–O102": 2.13, "Si117–O102": 2.07, "Hf130–N133": 2.22}, "height_of_its_Hf_above_the_undisturbed_layer's_highest_heavy_atom_Å": -0.6, "other_changes_among_the_surface's_own_bonds": "O72–H98 parted", "bonded_neighbours_Å": {"O102": "Si117 2.07, Hf130 2.13, Hf55 2.21", "Si117": "C118 1.89, C122 1.92, C126 1.93, N133 1.97, O102 2.07", "Hf130": "N169 2.03, N145 2.09, N133 2.22, N157 2.25, O102 2.13, C132 2.86", "N133": "C134 1.47, C132 1.50, Si117 1.97, Hf130 2.22"}, "bader_charges_e": {"O102": -1.43, "Si117": 2.95, "Hf130": 2.47, "N133": -1.38}, "gap_eV": {"r²SCAN+rVV10": 4.05, "HSE06-D3(BJ)": 4.67}, "dipole_e_Å": 1.17}, {"state": "the products on the surface", "energy_eV": -1.41, "lengths_Å": {"Si117–N133": 1.83, "Hf130–O102": 1.91, "Si117–O102": 3.85, "Hf130–N133": 2.54}, "height_of_its_Hf_above_the_undisturbed_layer's_highest_heavy_atom_Å": -0.6, "other_changes_among_the_surface's_own_bonds": "O72–H98 parted", "bonded_neighbours_Å": {"O102": "Hf130 1.91, Hf55 2.07", "Si117": "N133 1.83, C122 1.84, C118 1.87, C126 1.88", "Hf130": "O102 1.91, N169 2.04, N145 2.07, N157 2.33, N133 2.54", "N133": "C134 1.48, C132 1.49, Si117 1.83, Hf130 2.54"}, "bader_charges_e": {"O102": -1.3, "Si117": 2.98, "Hf130": 2.48, "N133": -1.47}, "gap_eV": {"r²SCAN+rVV10": 3.71, "HSE06-D3(BJ)": 4.22}, "dipole_e_Å": 1.52}, {"state": "the surface without what leaves", "energy_eV": -0.71, "lengths_Å": {"Hf130–O102": 1.88}, "height_of_its_Hf_above_the_undisturbed_layer's_highest_heavy_atom_Å": -1.0, "other_changes_among_the_surface's_own_bonds": "O72–H98 parted", "bonded_neighbours_Å": {"O102": "Hf130 1.88, Hf55 2.07", "Hf130": "O102 1.88, N169 2.02, N145 2.03, N157 2.23"}, "bader_charges_e": {"O102": -1.28, "Hf130": 2.44}, "gap_eV": {"r²SCAN+rVV10": 3.99, "HSE06-D3(BJ)": 4.6}, "dipole_e_Å": 1.11}], "notes_on_the_results": {"doubts": ["Bonds that the equation doesn't show have changed in the reaction's top (H98–N157 formed), and its energy includes that.", "Bonds that the equation doesn't show have changed in the products on the surface (H98–N157 formed), and its energy includes that.", "Bonds that the equation doesn't show have changed in the surface without what leaves (H98–N157 formed), and its energy includes that."]}}], "not_searched": ["The clean face's reaction Hf(NEtMe)₄ → Hf(NEtMe)₃* + NEtMe* wasn't searched here."], "rates": {"celsius": [150, 250, 350], "gas_pressure_Pa": 10, "log10_collisions_with_a_site_per_second": [4.1, 4.1, 4.0], "the_whole_molecule": {"vibrations": "estimated", "entropy_of_adsorption_J_per_mol_K_at_250_C_and_1_bar": -241, "desorption": {"log10_prefactor_per_second_at_250_C": 20.4, "arrhenius_activation_energy_eV_at_250_C": {"r²SCAN+rVV10": 1.1, "rev-vdW-DF2": 0.91, "optB88-vdW": 1.45, "HSE06-D3(BJ)": 1.3, "ωB97M-V": 1.28}, "log10_rate_constant_per_second": {"r²SCAN+rVV10": [7.4, 9.9, 11.6], "rev-vdW-DF2": [9.6, 11.7, 13.1], "optB88-vdW": [3.1, 6.4, 8.7], "HSE06-D3(BJ)": [5.0, 8.0, 10.0], "ωB97M-V": [5.1, 8.1, 10.0], "spread": [6.5, 5.3, 4.4]}}, "log10_share_of_sites_taken_if_it_did_not_react": {"r²SCAN+rVV10": [-3.3, -5.8, -7.5], "rev-vdW-DF2": [-5.5, -7.6, -9.1], "optB88-vdW": [0.0, -2.4, -4.7], "HSE06-D3(BJ)": [-0.9, -3.9, -5.9], "ωB97M-V": [-1.1, -4.0, -6.0], "spread": [5.5, 5.2, 4.4]}}, "reactions": [{"equation": "O–H* + Hf(NEtMe)₄ → O–Hf(NEtMe)₃* + HNEtMe"}, {"equation": "Hf(NEtMe)₄ → HfC₁₂H₃₂N₄(H)*, with what it took from the face in brackets", "note": "By r²SCAN+rVV10 at 150 °C its product mostly falls back, so its rate rests on the assumed further step, and would be higher if that is quicker.", "vibrations": "estimated", "over_its_transition_state_from_the_bound_molecule": {"log10_prefactor_per_second_at_250_C": 11.6, "log10_rate_constant_per_second": {"r²SCAN+rVV10": [3.3, 4.9, 6.0], "rev-vdW-DF2": [3.3, 4.9, 6.0], "optB88-vdW": [2.8, 4.4, 5.6], "HSE06-D3(BJ)": [2.2, 4.0, 5.2], "ωB97M-V": [1.2, 3.2, 4.6], "spread": [2.1, 1.7, 1.4]}}, "log10_rate_per_site_per_second_if_it_were_the_only_reaction": {"r²SCAN+rVV10": [-7.3, -9.3, -10.7], "rev-vdW-DF2": [-9.6, -11.2, -12.2], "optB88-vdW": [-3.7, -5.6, -7.5], "HSE06-D3(BJ)": [-5.8, -8.1, -9.6], "ωB97M-V": [-6.2, -8.4, -9.9], "spread": [5.9, 5.6, 4.7]}}, {"equation": "O–[C₃H₉Si]* + Hf(NEtMe)₄ → O–Hf(NEtMe)₃* + [C₃H₉Si]NEtMe, where the inhibitor's group is in square brackets, and the product has changes beyond this equation (1 N–H bond formed with the surface's H)", "vibrations": "estimated", "over_its_transition_state_from_the_bound_molecule": {"log10_prefactor_per_second_at_250_C": 8.7, "log10_rate_constant_per_second": {"r²SCAN+rVV10": [-8.5, -5.2, -3.0], "rev-vdW-DF2": [-9.2, -5.8, -3.4], "optB88-vdW": [-8.9, -5.6, -3.3], "HSE06-D3(BJ)": [-10.8, -7.1, -4.5], "ωB97M-V": [-8.2, -5.0, -2.8], "spread": [2.6, 2.1, 1.7]}}, "log10_rate_per_site_per_second_if_it_were_the_only_reaction": {"r²SCAN+rVV10": [-11.7, -11.0, -10.5], "rev-vdW-DF2": [-14.7, -13.4, -12.5], "optB88-vdW": [-9.0, -8.0, -7.9], "HSE06-D3(BJ)": [-11.7, -11.0, -10.5], "ωB97M-V": [-9.3, -9.0, -8.8], "spread": [5.7, 5.4, 4.6]}}]}}, "run_times": ["annealing of the layer with the learned potential PET-MAD and D3(BJ), 2 runs (129 to 141 atoms): 707 to 1,006 s each on 16 vCPUs (AMD EPYC).", "search for the precursor's poses on the layer with the learned potential PET-MAD and D3(BJ), 2 runs (178 to 190 atoms): 835 to 1,835 s each on 16 vCPUs (AMD EPYC, Intel Xeon).", "search for the precursor's reaction in the layer with the learned potential PET-MAD and D3(BJ), 6 runs (178 to 190 atoms): 4,376 to 7,901 s each on 16 vCPUs (AMD EPYC, Intel Xeon).", "r²SCAN+rVV10 relaxation of a molecule in the DFT code, with the learned potential PET-MAD choosing the steps (49 atoms): 53 s on 16 vCPUs (AMD EPYC).", "r²SCAN+rVV10 single point of a molecule in the DFT code, with a search for lower electronic states (49 atoms): 85 s on 16 vCPUs (AMD EPYC).", "r²SCAN+rVV10 relaxation, with the learned potential PET-MAD choosing the steps, 25 runs (129 to 190 atoms): 34 to 330 s each on 16 vCPUs (AMD EPYC, Intel Xeon).", "anneals by molecular dynamics, and relaxations with a learned potential, and not DFT, 10 runs (178 to 190 atoms): 64 to 196 s each on one shared H100.", "r²SCAN+rVV10 single point, with a search for lower electronic states, 24 runs (129 to 190 atoms): 146 to 343 s each on 16 vCPUs (AMD EPYC, Intel Xeon).", "r²SCAN+rVV10 search for a saddle in the DFT code, with the learned potential PET-MAD choosing the steps, 10 runs (178 to 190 atoms): 165 to 998 s each on 16 vCPUs (AMD EPYC, Intel Xeon).", "r²SCAN+rVV10 held relaxation, with the learned potential PET-MAD choosing the steps, 2 runs (178 to 190 atoms): 134 to 197 s each on 16 vCPUs (AMD EPYC, Intel Xeon).", "r²SCAN+rVV10 relaxation of a molecule in the DFT code, with the learned potential PET-MAD choosing the steps, 3 runs (13 to 25 atoms): 47 to 95 s each on 8 vCPUs (AMD EPYC).", "r²SCAN+rVV10 single point of a molecule in the DFT code, with a search for lower electronic states, 3 runs (13 to 25 atoms): 27 to 185 s each on 8 vCPUs (AMD EPYC, Intel Xeon).", "rev-vdW-DF2 single point, with a search for lower electronic states, 4 runs (129 to 141 atoms): 81 to 101 s each on 16 vCPUs (AMD EPYC).", "optB88-vdW single point, with a search for lower electronic states, 4 runs (129 to 141 atoms): 74 to 118 s each on 16 vCPUs (AMD EPYC, Intel Xeon).", "HSE06-D3(BJ) single point, with a search for lower electronic states, 4 runs (129 to 141 atoms): 18 to 23 s each on one H200.", "ωB97M-V single point, with a search for lower electronic states, 3 runs (129 to 141 atoms): 41 to 45 s each on one H200.", "rev-vdW-DF2 single point of a molecule in the DFT code, with a search for lower electronic states (49 atoms): 31 s on 16 vCPUs (AMD EPYC).", "optB88-vdW single point of a molecule in the DFT code, with a search for lower electronic states (49 atoms): 30 s on 16 vCPUs (AMD EPYC).", "HSE06-D3(BJ) single point of a molecule in the DFT code, with a search for lower electronic states, 3 runs (25 to 49 atoms): 9 to 14 s each on one H200.", "ωB97M-V single point of a molecule in the DFT code, with a search for lower electronic states, 3 runs (25 to 49 atoms): 14 to 20 s each on one H200.", "rev-vdW-DF2 single point of a molecule in the DFT code, with a search for lower electronic states, 3 runs (13 to 25 atoms): 25 to 43 s each on 8 vCPUs (AMD EPYC).", "optB88-vdW single point of a molecule in the DFT code, with a search for lower electronic states, 3 runs (13 to 25 atoms): 29 to 47 s each on 8 vCPUs (AMD EPYC).", "HSE06-D3(BJ) single point of a molecule in the DFT code, with a search for lower electronic states (13 atoms): 34 s on 8 vCPUs (AMD EPYC).", "ωB97M-V single point of a molecule in the DFT code, with a search for lower electronic states (13 atoms): 90 s on 8 vCPUs (AMD EPYC).", "rev-vdW-DF2 single points on 10 structures in the DFT code, with a search for lower electronic states, 2 runs (178 to 190 atoms): 642 to 1,118 s each on 16 vCPUs (AMD EPYC).", "optB88-vdW single points on 10 structures in the DFT code, with a search for lower electronic states, 2 runs (178 to 190 atoms): 854 to 1,312 s each on 16 vCPUs (AMD EPYC).", "HSE06-D3(BJ) single points on 10 structures in the DFT code, with a search for lower electronic states, 2 runs (178 to 190 atoms): 187 to 202 s each on one H200.", "ωB97M-V single points on 10 structures in the DFT code, with a search for lower electronic states, 2 runs (178 to 190 atoms): 451 to 497 s each on one H200.", "r²SCAN+rVV10 force constants by finite differences in the DFT code, 12 runs (49 to 190 atoms): 243 to 1,933 s each on 16 vCPUs (AMD EPYC, Intel Xeon).", "ωB97M-V single point, with a search for lower electronic states (129 atoms): 60 s on one H100."]}